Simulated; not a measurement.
{"formula": "Hg5Te4Se", "space_group": "R3m", "property": "optical response and colour of a metal", "method": {"name": "r²SCAN+rVV10", "program": "dft", "known_error": "In our tests on 21 metals, its reflectance near 633 nm missed the measured one by 4 percentage points in the median, but by 19 to 28 in copper, TiN and AuAl₂, and in an earlier test by 38 in VN."}, "notes": ["The spectrum is that of independent particles, without local fields or spin–orbit coupling. The free electrons' damping isn't calculated, but taken as 0.1 eV. The transitions between bands are smeared by 0.1 eV, and their lifetimes, which would smooth peaks and dips, are left out.", "A reflectance is a flat surface's at normal incidence, and the colour is that of its mirror reflection in daylight. They and ε are means over polarisations. The film is free-standing and has that mean ε, and the sunlight is AM1.5G. The sphere is far smaller than the wavelength, and a value for a range is a mean over photon energy."], "caution": "Some of these results are doubtful; see the notes after them.", "values": {"unscreened_plasma_energy_of_free_electrons_eV": null, "polarisation_of_plasmon_and_onset": "none, as they are those of the mean ε", "lowest_plasmon_eV": null, "interband_onset_eV": null, "reflectance_percent": {"450 nm": 32, "550 nm": 38, "633 nm": 40, "650 nm": 40}, "permittivity_at_633_nm": {"ε1": 12, "ε2": 12}, "interband_ε2": {"0.5 eV": 3.9, "0.75 eV": 4.3, "1 eV": 4.6, "1.25 eV": 4.9, "1.5 eV": 6.3, "2 eV": 12, "3 eV": 7.4, "5 eV": 7.1}, "colour_CIELAB": {"L*": 68, "a*": 1, "b*": 7, "C*": 7}, "sunlight_absorbed_by_an_opaque_piece_percent": 65, "daylight_through_a_10_nm_film_percent": 37, "width_of_hyperbolic_range_eV": 0.0, "absorption_of_a_small_sphere_in_water_um2_per_um3": {"400 to 700 nm": 13, "700 to 1350 nm": 2.7}, "mean_interband_ε2_from_800_to_2500_nm": 4.7}, "structure": {"cell": {"a": 4.564, "c": 55.823}, "sites": [["Hg", "3a", 0, 0, 0], ["Hg", "3a", 0, 0, 0.1968], ["Hg", "3a", 0, 0, 0.3942], ["Hg", "3a", 0, 0, 0.5983], ["Hg", "3a", 0, 0, 0.7953], ["Te", "3a", 0, 0, 0.1464], ["Te", "3a", 0, 0, 0.5478], ["Te", "3a", 0, 0, 0.7449], ["Te", "3a", 0, 0, 0.9492], ["Se", "3a", 0, 0, 0.3464]], "relaxed_in": "r²SCAN+rVV10", "starting_structure": "a calculated one from the Alexandria database"}, "ground_state": {"method": "r²SCAN+rVV10", "program": "dft", "energy_above_hull_meV_per_atom": 14, "magnetic_order": "none"}, "notes_on_the_results": {"notes": ["In this method it is a semimetal, whose few free carriers depend on how the Fermi level is smeared. Their plasma energy comes out about 0.2 eV (0.2 across c and 0.1 along c), which is too rough to count as a value, and the plasmon gets none either.", "Up to 8 eV, the mean ε₂ of the transitions between bands has local peaks of 12 at 2.1 eV, 11 at 4.5 eV and 8.4 at 6.2 eV. It is already over 1 at 0.3 eV, the lowest energy that is looked at, so no onset is given.", "The absorption of a small sphere of it in water has no strong, clear peak between 0.5 and 5 eV, but rises to 57 μm² per μm³ by 5 eV. The sphere's plasmon needs ε₁ near −3.5 and a small ε₂.", "From 4.61 eV to 4.90 eV, ε₁ is negative for one polarisation and positive for another. But to count as hyperbolic it has to be larger in size than ε₂ in both, and no such range is 0.05 eV wide. Within that stretch it comes nearest at 4.66 eV, where ε is 0.43 + 9.7i across c and −0.49 + 10i along c.", "The remaining notes are on the crystal's structure and ground state.", "The ground state's bands, in r²SCAN+rVV10, touch or overlap only slightly, and that functional can close a real gap."]}, "run_times": {"this_property": ["r²SCAN+rVV10 single point with independent-particle optics (10 atoms, 200 k-points, 90 empty bands): 50 min on 4 vCPUs (AMD EPYC)."]}}